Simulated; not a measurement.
{"formula": "GaSnON", "space_group": "Pca2_1", "property": "relaxed structure and formation energy", "method": {"name": "r²SCAN+rVV10", "program": "dft", "known_error": "On layered crystals in our tests, it missed measured formation enthalpies by 0.08 eV per atom and volumes by 1.9% on average. Its competing phases and elements may have used any of our builds. Put on one zero, their energies agreed within 0.13 meV per atom in nine of ten, but about one magnetic run in fifty ended in another state."}, "notes": ["The values with spin–orbit coupling rest on a further run, with no atom moved. All the others leave it out.", "The hull is built from a list of measured and predicted phases of these elements, in the same method. Most of those were relaxed by a learned potential and then loosely by DFT, which in a few left the potential's cell as it was.", "Our list of phases has no other structure of this formula, so none was compared.", "The gap in r²SCAN+rVV10 is typically 20 to 30% too narrow, by our tests."], "structure": {"cell": {"a": 5.531, "b": 8.757, "c": 5.156}, "sites": [["Ga", "4a", 0.0777, 0.0803, 0], ["Sn", "4a", 0.0429, 0.6787, 0.0132], ["O", "4a", 0.1057, 0.7534, 0.6279], ["N", "4a", 0.0955, 0.0962, 0.6267]], "relaxed_in": "r²SCAN+rVV10", "before_relaxation": {"source": "a calculated one from the Open Quantum Materials Database", "space_group": "Pca2_1", "cell": {"a": 5.632, "b": 8.02, "c": 5.237}, "sites": [["Ga", "4a", 0.0809, 0.0851, 0], ["Sn", "4a", 0.0467, 0.6532, 0.0129], ["O", "4a", 0.1075, 0.7382, 0.6312], ["N", "4a", 0.0978, 0.1044, 0.6301]]}}, "values": {"formation_energy_eV_per_atom": -1.013, "energy_above_hull_meV_per_atom": 76, "cohesive_energy_eV_per_atom": 4.55, "band_gap_eV": 2.2, "gap_is_direct": true, "least_direct_gap_eV": 2.2, "density_g_per_cm3": 5.81, "volume_Å3_per_atom": 15.61, "magnetic_order": "none", "formation_energy_with_spin_orbit_eV_per_atom": -1.008, "band_gap_with_spin_orbit_eV": 2.19, "least_direct_gap_with_spin_orbit_eV": 2.19, "dimensions_of_bonding": 2, "is_polar": true, "nearest_neighbours_Å": {"Ga–O": 1.89, "Ga–N": 1.93, "Sn–O": 2.12}, "neighbours": {"Ga": "1 O at 1.89 Å and 3 N at 1.93 Å [GaON₃ tetrahedron, angles 103 to 115°]", "Sn": "2 O at 2.12 and 2.13 Å and 1 N at 2.19 Å [SnO₂N trigonal pyramid]", "O": "1 Ga at 1.89 Å and 2 Sn at 2.12 and 2.13 Å", "N": "3 Ga at 1.93 Å and 1 Sn at 2.19 Å"}, "shortest_distances_of_other_pairs_Å": {"Ga–Ga": 3.06, "Ga–Sn": 3.33, "Sn–Sn": 3.45}, "lowest_mixture_of_other_formulas": [{"formula": "GaN", "space_group": "P6_3mc", "share_of_atoms": 0.5, "formation_energy_eV_per_atom": -0.713, "structure_is_from": "the Materials Project"}, {"formula": "SnO2", "space_group": "P4_2/mnm", "share_of_atoms": 0.375, "formation_energy_eV_per_atom": -1.953, "structure_is_from": "the Materials Project"}, {"formula": "Sn", "share_of_atoms": 0.125}], "energy_above_that_mixture_meV_per_atom": 76}, "notes_on_the_results": {"notes": ["DFT reaches this structure both by itself and after a learned potential has taken the relaxation's first steps. No distortion of lower symmetry was looked for, except any that an order of spins or orbitals brings, so the crystal may be unstable against one.", "Through its 1 O and 3 N, Ga shares corners with 6 Ga (Ga–N–Ga 105 to 112°) and 5 Sn. Through its 2 O and 1 N, Sn shares corners with 5 Ga and 2 Sn (Sn–O–Sn 108°).", "The strongest bonds, judged by their lengths, form layers, and the shortest contact between those is Sn–O at 3.92 Å.", "The formation energy is relative to α-Ga, grey Sn, O₂ molecules and N₂ molecules.", "No moments survive from a start with parallel spins.", "The band gap is direct, at Γ."]}, "run_times": {"relaxation_and_ground_state": ["The learned potential PET-MAD, first guess at the structure, which DFT may not use (16 atoms): 13 s on 4 vCPUs (AMD EPYC).", "r²SCAN+rVV10 single point, 3 runs (16 atoms): from 11 s (24 k-points) to 21 s (36 k-points, spin-polarised) on 4 vCPUs (AMD EPYC), summing to 50 s.", "r²SCAN+rVV10 relaxation, 2 runs (16 atoms): 15 s (150 k-points, 2 steps) and 17 s (36 k-points, 8 steps) on 16 vCPUs (AMD EPYC).", "r²SCAN+rVV10 relaxation, 2 runs (16 atoms, 24 k-points): 16 s (5 steps) and 21 s (6 steps) on 4 vCPUs (AMD EPYC).", "r²SCAN+rVV10 single point with band energies (16 atoms, 36 k-points, bands at 70 k-points): 12 s on 16 vCPUs (AMD EPYC).", "r²SCAN+rVV10 single point with band energies (16 atoms, 36 k-points, bands at 4 k-points): 13 s on 4 vCPUs (AMD EPYC).", "r²SCAN+rVV10+SOC single point with band energies (16 atoms, 24 k-points, bands at 14 k-points): 15 s on 16 vCPUs (AMD EPYC).", "Together these used 23 vCPU-minutes."]}}